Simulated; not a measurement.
{"formula": "Zr2Te3", "space_group": "P2_1/m", "property": "optical response and colour of a metal", "method": {"name": "r²SCAN+rVV10", "program": "dft", "known_error": "In our tests on 21 metals, its reflectance near 633 nm missed the measured one by 4 percentage points in the median, but by 19 to 28 in copper, TiN and AuAl₂, and in an earlier test by 38 in VN."}, "notes": ["The spectrum is that of independent particles, without local fields or spin–orbit coupling. The free electrons' damping isn't calculated, but taken as 0.1 eV. The transitions between bands are smeared by 0.1 eV, and their lifetimes, which would smooth peaks and dips, are left out.", "A reflectance is a flat surface's at normal incidence, and the colour is that of its mirror reflection in daylight. They and ε are means over polarisations. The film is free-standing and has that mean ε, and the sunlight is AM1.5G. The sphere is far smaller than the wavelength, and a value for a range is a mean over photon energy. The dip is the lowest clear local minimum from 390 to 750 nm, and its place is only rough."], "caution": "Some of these results are doubtful; see the notes after them.", "structure": {"cell": {"a": 7.273, "b": 4.012, "c": 10.116, "beta": 104.3}, "sites": [["Zr", "2e", 0.1332, 0.25, 0.1555], ["Zr", "2e", 0.2843, 0.25, 0.4944], ["Te", "2e", 0.5282, 0.25, 0.3117], ["Te", "2e", 0.7413, 0.25, 0.0074], ["Te", "2e", 0.9814, 0.25, 0.6622]], "relaxed_in": "r²SCAN+rVV10", "starting_structure": "a calculated one from the Alexandria database"}, "values": {"unscreened_plasma_energy_of_free_electrons_eV": null, "polarisation_of_plasmon_and_onset": "none, as they are those of the mean ε", "lowest_plasmon_eV": null, "interband_onset_eV": null, "reflectance_percent": {"450 nm": 38, "550 nm": 34, "633 nm": 34, "650 nm": 35}, "permittivity_at_633_nm": {"ε1": 6.1, "ε2": 9.0}, "dip_in_reflectance": {"wavelength_nm": 600, "reflectance_percent": 33}, "interband_ε2": {"0.5 eV": 51, "0.75 eV": 38, "1 eV": 20, "1.25 eV": 9.7, "1.5 eV": 8.1, "2 eV": 8.7, "3 eV": 9.7, "5 eV": 9.2}, "colour_CIELAB": {"L*": 66, "a*": -1, "b*": -3, "C*": 3}, "sunlight_absorbed_by_an_opaque_piece_percent": 58, "daylight_through_a_10_nm_film_percent": 42, "width_of_hyperbolic_range_eV": 0.0, "absorption_of_a_small_sphere_in_water_um2_per_um3": {"400 to 700 nm": 14, "700 to 1350 nm": 8.2}, "mean_interband_ε2_from_800_to_2500_nm": 24}, "ground_state": {"method": "r²SCAN+rVV10", "program": "dft", "energy_above_hull_meV_per_atom": 4, "magnetic_order": "none"}, "notes_on_the_results": {"notes": ["In this method it is a semimetal, whose few free carriers depend on how the Fermi level is smeared. Their plasma energy comes out about 0.9 eV (1.1 along b, 1.0 at 26° from c and 0.6 at 12° from a), which is too rough to count as a value, and the plasmon gets none either.", "Up to 8 eV, the mean ε₂ of the transitions between bands has local peaks of 52 at 0.5 eV and 11 at 2.7 eV. It is already over 1 at 0.3 eV, the lowest energy that is looked at, so no onset is given.", "Between 0.5 and 5 eV, a small sphere of it in water absorbs with its most prominent peak at 1.40 eV, where its cross-section for each volume is 12 μm² per μm³ and ε is −2.1 + 8.8i for the polarisation that absorbs most. By 5 eV that cross-section has risen further, to 40. The sphere's plasmon needs ε₁ near −3.5 and a small ε₂.", "From 0.54 eV to 1.46 eV, ε₁ is negative for one polarisation and positive for another, and that is the widest of several such stretches. But to count as hyperbolic it has to be larger in size than ε₂ in both, and no such range is 0.05 eV wide. Within that stretch it comes nearest at 1.12 eV, where ε is −15 + 18i at 47° from c and 10 + 6.4i at 32° from a."]}, "run_times": {"this_property": ["r²SCAN+rVV10 single point with independent-particle optics (10 atoms, 210 k-points, 98 empty bands): 34 min on 16 vCPUs (AMD EPYC)."]}}